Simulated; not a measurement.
{"formula": "YTa7O19", "space_group": "P-6c2", "property": "vacancy", "of": {"defect": "O vacancy", "site": ["O", "4h", "1/3", "2/3", 0.1663], "charge": 0}, "method": {"name": "r²SCAN supercell, relaxed in a fixed cell", "program": "dft", "known_error": "In 25 pure metals the vacancy's energy was 0.3 eV from the measured one on average and up to 1.1 eV off, and O's in twelve oxides 0.8 eV and up to 1.9; no alloy or metallic compound was checked, and of magnetic compounds only two oxides, whose O vacancies were 0.3 and 0.9 eV too high."}, "notes": ["It is in a supercell of 162 atoms that repeats every 10.8 Å.", "In the compound the chemical potential of O is at most its element's, and wherever it is lower, the vacancy costs less by as much.", "Only the neutral defect was calculated, though in a crystal with a gap a charged one may cost less.", "An element's sites are numbered in the order in which the structure lists them.", "The values leave out spin–orbit coupling.", "The remaining notes are on the crystal's structure and ground state.", "In a wide-gap oxide of Ti, V, Nb, Ta, Mo or W, the gap in r²SCAN is typically 0 to 15% below the measured edge of absorption, by our tests.", "With spin–orbit coupling a gap in r²SCAN is usually too narrow, so it needn't be nearer the real one than the gap without."], "caution": "The crystal's structure or ground state is in some doubt; see the notes after the results.", "values": {"formation_energy_with_its_atom_put_in_its_element_eV": 4.69, "the_same_with_no_atom_moved_eV": 5.57, "element_as": "O₂ molecules", "change_of_net_moment_muB": 0.0}, "structure": {"cell": {"a": 6.211, "c": 19.904}, "sites": [["Y", "2a", 0, 0, 0], ["Ta", "2c", "1/3", "2/3", 0], ["Ta", "12l", 0.0268, 0.3334, 0.1557], ["O", "4g", 0, 0, 0.1312], ["O", "4h", "1/3", "2/3", 0.1663], ["O", "6k", 0.0447, 0.2899, 0.25], ["O", "12l", 0.0965, 0.378, 0.0559], ["O", "12l", 0.4205, 0.087, 0.6533]], "relaxed_in": "r²SCAN", "starting_structure": "a calculated one from the Materials Project"}, "ground_state": {"method": "r²SCAN", "program": "dft", "energy_above_hull_meV_per_atom": 0, "magnetic_order": "none"}, "notes_on_the_results": {"notes": ["Of the sites that DFT relaxed, the cheapest is O2.", "Relaxing moves the nearest atoms: 3 Ta by 0.08 Å inwards; 3 O by 0.21 Å inwards.", "The crystal's gap in r²SCAN is 3.80 eV, and the vacancy leaves 2.0 electrons in it, about 2.3 eV above the valence band.", "A learned potential (PET-OMat) gave DFT its first guesses, and found no other low minimum by pushing the atoms around this vacancy. Also relaxed: O1, 0.36 eV higher (its largest move is O's 0.26 Å and its highest filled level lies about 2.3 eV above the valence band); O5, 1.12 eV higher (its largest move is O's 0.31 Å and its highest filled level lies about 3.0 eV above the valence band); O4 from the undistorted crystal, 1.98 eV higher (its largest move is O's 0.18 Å and its highest filled level lies about 3.0 eV above the valence band); O3 from the undistorted crystal, 2.10 eV higher; O4 from its first guess, 2.29 eV higher; O3 from its first guess, 2.44 eV higher.", "The remaining notes are on the crystal's structure and ground state.", "The ground state's band edges weren't searched for again with spin–orbit coupling, so its gap with that may be too wide."]}, "run_times": {"this_property": ["Choice of a supercell: 2 s on 16 vCPUs (AMD EPYC).", "The learned potential PET-OMat, relaxations of a supercell with a vacancy (161 atoms, 5 defect positions): 4.2 min on 16 vCPUs (Intel Xeon).", "r²SCAN relaxation in a fixed cell, 9 runs (4 k-points): from 46 s (161 atoms, 11 steps) to 3.4 min (161 atoms, 13 steps) on 16 vCPUs (Intel Xeon), summing to 18 min.", "r²SCAN single point, 23 runs: from 21 s (54 atoms, 54 k-points) to 5.0 min (161 atoms, 4 k-points, spin-polarised) on 16 vCPUs, summing to 39 min.", "r²SCAN single point (54 atoms, 12 k-points): 16 s on 4 vCPUs (AMD EPYC).", "Together these used 16 vCPU-hours.", "Its runs, timed or not, include those on the perfect crystal, but not any shared ones behind its element's energy."]}}